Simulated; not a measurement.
{"formula": "Ba2(PO4)I", "space_group": "P2_1/c", "property": "band gap", "method": {"name": "HSE06, without phonons or spin–orbit coupling, but for the values that name the coupling", "program": "dft", "known_error": "In our tests on crystals other than halides to which it gave 4 to 6 eV, HSE06 missed 14 measured band gaps by 0.4 eV on average, nearly always too narrow, and 28 edges of absorption by as much, either way."}, "notes": ["The change that spin–orbit coupling makes to the gap is from HSE06 made self-consistent with it.", "HSE06's band edges weren't searched for again with the coupling, so its gap with that may really be narrower.", "Coordinates of k are in the reciprocal axes of the conventional cell."], "caution": "The crystal's structure or ground state is in some doubt; see the notes after the results.", "structure": {"cell": {"a": 9.455, "b": 9.275, "c": 8.887, "beta": 111.42}, "sites": [["Ba", "4e", 0.1588, 0.1923, 0.0398], ["Ba", "4e", 0.2492, 0.6724, 0.9503], ["P", "4e", 0.0374, 0.5559, 0.2376], ["O", "4e", 0.0654, 0.1023, 0.7064], ["O", "4e", 0.0954, 0.5828, 0.4225], ["O", "4e", 0.1166, 0.6658, 0.1644], ["O", "4e", 0.1368, 0.0843, 0.3326], ["I", "4e", 0.4956, 0.0788, 0.7559]], "relaxed_in": "r²SCAN", "starting_structure": "a calculated one from the Materials Project"}, "values": {"band_gap_eV": 5.48, "gap_type": "indirect, but nearly direct", "valence_top_at": "zone-boundary point k = (0.5, 0, 0)", "conduction_bottom_at": "Γ", "least_direct_gap_eV": 5.49, "least_direct_gap_at": "Γ", "band_gap_with_spin_orbit_eV": 5.21, "gap_type_with_spin_orbit": "direct, or nearly so", "least_direct_gap_with_spin_orbit_eV": 5.21}, "ground_state": {"method": "r²SCAN", "program": "dft", "energy_above_hull_meV_per_atom": 0, "band_gap_eV": 5.02, "band_gap_with_spin_orbit_eV": 4.78, "magnetic_order": "none"}, "notes_on_the_results": {"notes": ["The remaining notes are on the crystal's structure and ground state.", "The ground state's band edges weren't searched for again with spin–orbit coupling, so its gap with that may be too wide."]}, "run_times": {"this_property": ["HSE06 single point with band energies (32 atoms, 12 k-points, bands at 7 k-points): 25 s on 32 vCPUs (AMD EPYC).", "HSE06 single point with band energies (32 atoms, 6 k-points, bands at 1 k-point): 19 s on 16 vCPUs (AMD EPYC).", "HSE06+SOC single point with band energies (32 atoms, 6 k-points, bands at 1 k-point): 82 s on 32 vCPUs (AMD EPYC).", "Together these used 62 vCPU-minutes."]}}